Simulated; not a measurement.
{"formula": "Eu3BiHf4O14", "space_group": "R-3m", "property": "Mössbauer parameters", "of": {"nucleus": "151Eu"}, "method": {"name": "r²SCAN", "program": "dft", "known_error": "In our tests its isomer shifts missed 26 measured ones by 1.3 mm/s on average, of a range of 14."}, "notes": ["The parameters are for atoms at rest. Velocities are for the γ ray of 21.54 keV. The coupling is eQVzz, for the ground level's tabulated quadrupole moment Q of +903 mb (Stone, IAEA, INDC(NDS)-0833, 2021).", "The isomer shift is against EuF₃, from the density at the nucleus by a straight line that is fitted to the measured shifts of 26 sites. It spreads the shifts of Eu(II) about half as widely again as they are measured. For Eu(III) it has held only in oxides and a fluoride. Beside Cl and Br, r²SCAN left that ion partly divalent, and its shift 4 mm/s too low. We haven't compared this nucleus's calculated couplings with measured ones.", "Spin–orbit coupling is left out, which can move the gradients at and beside Eu, Bi and Hf. In our tests it moved some heavy elements' by next to nothing, and Bi's in Bi₂Se₃ by over half.", "The gradients are those of the magnetic state, whose order, uneven filling of the orbitals or slight distortion can give a site a gradient or an asymmetry that the structure's symmetry forbids.", "The remaining notes are on the crystal's structure and ground state.", "r²SCAN puts Eu's filled 4f levels too high, which narrows the gap of a compound of divalent Eu or closes it, and its volume can be 5% too small. It also binds trivalent Eu too weakly, by about 0.6 eV for each Eu atom beyond its usual error, in our test against measurement.", "Beside the open 4f shell of trivalent Ce, Eu or Yb, the gap in r²SCAN usually opens at the 4f levels, and was 4 to 8 times too narrow in our tests on five oxides.", "r²SCAN can choose the wrong magnetic order, or give one to a crystal that really has none."], "caution": "The crystal's structure or ground state is in some doubt; see the notes after the results.", "structure": {"cell": {"a": 7.504, "c": 18.299}, "sites": [["Eu", "9d", 0.5, 0, 0.5], ["Bi", "3a", 0, 0, 0], ["Hf", "3b", 0, 0, 0.5], ["Hf", "9e", 0.5, 0, 0], ["O", "6c", 0, 0, 0.1269], ["O", "18h", 0.1386, 0.8614, 0.6948], ["O", "18h", 0.1397, 0.8603, 0.445]], "relaxed_in": "r²SCAN", "starting_structure": "a guess, made by putting other elements into another crystal's structure, and relaxing or resizing it with learned potentials"}, "values": {"sites": {"Eu": {"isomer_shift_mm_per_s": 0.0, "quadrupole_coupling_mm_per_s": null}}}, "ground_state": {"method": "r²SCAN", "program": "dft", "energy_above_hull_meV_per_atom": 13, "magnetic_order": "ferromagnetic", "kind_of_order_is_decided_in_this_method": false}, "notes_on_the_results": {"notes": ["At Eu the calculation gives a quadrupole coupling eQVzz of −21.03 mm/s, from Vzz = −16.7 towards a neighbouring O and η = 0.06, with Vzz in 10²¹ V/m².", "No quadrupole coupling is given as a value, since the f shell isn't half full, and this calculation can't be relied on for which of its orbitals are filled.", "No hyperfine field is given, since in our tests at Eu and Gd its contact part was 3 to 8 times the whole measured field.", "The remaining notes are on the crystal's structure and ground state.", "Its Eu has a moment of about 6 μB, which marks it as trivalent, or nearly so. The real trivalent ion has no moment in its ground state, since its orbital moment, which is left out here, cancels its spin. r²SCAN also puts its one empty majority-spin 4f level at or just above the Fermi level, which closes any real gap or makes it far too narrow.", "The magnetic order is undecided, since the lowest states are too close to rank with confidence.", "The gap depends on the order: in r²SCAN and on the same k-points, another state, with opposed spins and no net moment, has a gap that is 0.09 eV wider."]}, "run_times": {"this_property": ["r²SCAN single point with electric field gradients (22 atoms, 128 k-points, spin-polarised): 35 s on 16 vCPUs (AMD EPYC)."]}}